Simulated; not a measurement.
{"formula": "AsTeSe", "space_group": "C2/m", "property": "one free layer's structure and bands, and the energy to peel it off the crystal", "method": {"name": "r²SCAN+rVV10, with HSE06 for the gap that is marked so", "program": "dft", "known_error": "In our tests its exfoliation energies lay within the wide scatter of measurements for three crystals and 35% under the one measurement for a fourth, the gaps of 11 monolayers were on average a fifth narrower than tunnelling spectra give on a substrate (which itself narrows them), and the ionisation energies of three dichalcogenides were within 0.15 eV of the usual values on a substrate, so that with the narrow gaps their affinities came out 0.4 to 0.6 eV too large, while wide-gap BN's ionisation energy was 1.5 eV too small. Those tests were all without HSE06."}, "notes": ["Energies are for each Å² that the layer has in the crystal.", "Here k is in the reciprocal vectors of the layer's cell.", "The layer's other figures leave out spin–orbit coupling.", "The shortest contact between the crystal's layers is Se–Se.", "The layer was relaxed with about 14 Å of vacuum between its images, keeping its symmetry, and wasn't tested for distortions or unstable vibrations. Its cell is converged to about 0.3% by its stress, with any steps made between relaxations in fixed cells.", "The space group and the ground state are the bulk crystal's, as are the sizes of the errors in the later notes, though their warnings about the method hold for the layer too.", "The remaining notes are on the crystal's structure and ground state.", "The ground state's two gaps alone don't show whether spin–orbit coupling has inverted the bands.", "With spin–orbit coupling a gap in r²SCAN+rVV10 is usually too narrow, unless the bands are inverted, so it needn't be nearer the real one than the gap without."], "caution": "Some of these results are doubtful; see the notes after them.", "values": {"exfoliation_energy_meV_per_Å2": 19.6, "exfoliation_energy_meV_per_atom": 109, "layer_band_gap_eV": 1.04, "layer_gap_is_direct": false, "layer_least_direct_gap_eV": 1.25, "layer_valence_top_at": "a point near k = (0.19, 0.4)", "layer_conduction_bottom_at": "a point near k = (0, 0.42)", "layer_band_gap_hse06_eV": 1.39, "layer_band_gap_with_spin_orbit_eV": 1.01, "layer_ionisation_energy_eV": 4.85, "layer_electron_affinity_eV": 3.81, "layer_magnetic_order": "none", "layer_thickness_between_outermost_nuclei_Å": 3.06, "layer_strain_when_freed_percent": {"least": -4.3, "greatest": 0.3}, "layer_spacing_in_the_crystal_Å": 5.09, "shortest_contact_between_layers_Å": 3.26}, "structure": {"free_layer": {"layer_group_in_its_standard_setting": "c2/m11", "cell": {"a": 4.006, "b": 8.229, "gamma": 104.09}, "columns": ["element", "x", "y", "height_Å"], "atoms": [["As", 0.8438, 0.6876, -0.298], ["As", 0.1562, 0.3124, 0.298], ["Te", 0.5573, 0.1146, -1.023], ["Te", 0.4427, 0.8854, 1.023], ["Se", 0.2491, 0.4982, -1.531], ["Se", 0.7509, 0.5018, 1.531]], "relaxed_in": "r²SCAN+rVV10"}, "bulk_crystal": {"cell": {"a": 11.079, "b": 3.993, "c": 7.981, "beta": 106.29}, "sites": [["As", "4i", 0.1272, 0, 0.3415], ["Te", "4i", 0.373, 0, 0.9166], ["Se", "4i", 0.3496, 0, 0.4028]], "relaxed_in": "r²SCAN+rVV10", "starting_structure": "a calculated one from the Alexandria database"}}, "ground_state": {"method": "r²SCAN+rVV10", "program": "dft", "energy_above_hull_meV_per_atom": 38, "magnetic_order": "none"}, "notes_on_the_results": {"notes": ["Where the edges lie is less sure than the gap, since other valleys may come close.", "In HSE06, by the DFT code, at the same positions and without spin–orbit coupling, the layer's gap is 1.39 eV, indirect by 0.20 eV. The crystal's gap in HSE06 is 0.65 eV.", "In the DFT code's r²SCAN+rVV10, the layer's gap is 1.01 eV with spin–orbit coupling and 1.04 eV without.", "The remaining notes are on the crystal's structure and ground state.", "In r²SCAN+rVV10, a gap as narrow as this crystal's is often half the real one, or less."]}, "run_times": {"this_property": ["r²SCAN+rVV10 single point, 6 runs (6 atoms): from 17 s (256 k-points) to 80 s (18 k-points, cell with vacuum) on 4 vCPUs, summing to 3.7 min.", "r²SCAN+rVV10 single point, 10 runs (6 atoms, 256 k-points): 6 to 15 s each on 16 vCPUs, summing to 99 s.", "r²SCAN+rVV10 relaxation in a fixed cell, 7 runs (6 atoms, 32 k-points, cell with vacuum): from 16 s (3 steps) to 74 s (7 steps) on 16 vCPUs, summing to 4.5 min.", "r²SCAN+rVV10 single point with band energies, 2 runs (6 atoms, 18 k-points, bands at 65 k-points, cell with vacuum): 18 to 30 s each on 16 vCPUs.", "r²SCAN+rVV10 single point with band energies, 2 runs (6 atoms, 18 k-points, bands at 29 k-points, cell with vacuum): 79 to 81 s each on 4 vCPUs (Intel Xeon).", "HSE06 single point with band energies (6 atoms, 24 k-points, bands at 5 k-points, cell with vacuum): 2.2 min on 32 vCPUs (Intel Xeon).", "HSE06 single point with band energies, 2 runs (6 atoms, 108 k-points): 50 s (bands at 1 k-point) and 57 s (bands at 3 k-points) on 16 vCPUs (AMD EPYC).", "r²SCAN+rVV10+SOC single point with band energies (6 atoms, 15 k-points, bands at 12 k-points, cell with vacuum): 77 s on 16 vCPUs (Intel Xeon).", "Together these used 4.3 vCPU-hours."]}}